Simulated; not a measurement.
{"formula": "C16H13NO5", "space_group": "P-1", "property": "effective masses", "method": {"name": "r²SCAN+rVV10 without spin–orbit coupling or phonons, as the bare bands' conductivity masses, averaged over each edge's carriers at 300 K", "program": "The DFT code and BoltzTraP2 26.3.1"}, "notes": ["A carrier's mass is the harmonic mean over directions.", "The distance to the next band is the least at one k-point, among the states within 0.1 eV of the edge.", "Values are capped at 50 mₑ. A heavier mass is only rough, and the interpolation's noise can make it far too light.", "Coordinates of k are in the reciprocal axes of the conventional cell."], "caution": "The crystal's structure or ground state is in some doubt; see the notes after the results.", "values": {"electron_mass_mₑ": 4.8, "electron_masses_by_direction_mₑ": {"along [1−11]": 2.2, "at 16° from [11−1]": 7.9, "at 19° from [011]": 27}, "electron_density_of_states_mass_mₑ": 4.8, "effective_density_of_conduction_states_at_300_K_per_cm3": 2.7e+20, "conduction_bottom_at": "zone-boundary point k = (0.5, 0, 0)", "distance_to_the_next_conduction_band_eV": 0.05, "hole_mass_mₑ": 8.5, "hole_masses_by_direction_mₑ": {"at 26° from a": 3.5, "at 14° from [11−1]": 18, "at 15° from [1−1−1]": "over 50"}, "hole_density_of_states_mass_mₑ": 8.3, "effective_density_of_valence_states_at_300_K_per_cm3": 6e+20, "valence_top_at": "zone-boundary point k = (0.5, 0, 0.5)", "distance_to_the_next_valence_band_eV": 0.07}, "structure": {"cell": {"a": 8.027, "b": 8.6, "c": 10.47, "alpha": 67.03, "beta": 80.45, "gamma": 75.6}, "sites": [["C", "2i", 0.0074, 0.2939, 0.3325], ["C", "2i", 0.0176, 0.6875, 0.5406], ["C", "2i", 0.0867, 0.6241, 0.792], ["C", "2i", 0.0946, 0.1732, 0.5469], ["C", "2i", 0.1297, 0.7337, 0.8461], ["C", "2i", 0.1492, 0.4461, 0.858], ["C", "2i", 0.1862, 0.0779, 0.4687], ["C", "2i", 0.2336, 0.6707, 0.9559], ["C", "2i", 0.2539, 0.3821, 0.968], ["C", "2i", 0.2966, 0.4942, 0.0168], ["C", "2i", 0.3214, 0.9315, 0.5043], ["C", "2i", 0.371, 0.8616, 0.1832], ["C", "2i", 0.4282, 0.8579, 0.419], ["C", "2i", 0.433, 0.9441, 0.263], ["C", "2i", 0.431, 0.3802, 0.3685], ["C", "2i", 0.4469, 0.3033, 0.5232], ["H", "2i", 0.0826, 0.8712, 0.7981], ["H", "2i", 0.1116, 0.1465, 0.6541], ["H", "2i", 0.1101, 0.5861, 0.5164], ["H", "2i", 0.2392, 0.8432, 0.2219], ["H", "2i", 0.2978, 0.2445, 0.0173], ["H", "2i", 0.266, 0.7604, 0.9923], ["H", "2i", 0.3169, 0.4831, 0.3465], ["H", "2i", 0.3387, 0.8748, 0.615], ["H", "2i", 0.3772, 0.9381, 0.0722], ["H", "2i", 0.3768, 0.4425, 0.1033], ["H", "2i", 0.4518, 0.7331, 0.203], ["H", "2i", 0.4219, 0.2837, 0.3278], ["H", "2i", 0.455, 0.5665, 0.6843], ["O", "2i", 0.0316, 0.6368, 0.2432], ["O", "2i", 0.1308, 0.1512, 0.3373], ["O", "2i", 0.1722, 0.167, 0.8712], ["O", "2i", 0.3555, 0.3735, 0.6002], ["O", "2i", 0.488, 0.077, 0.2073], ["N", "2i", 0.0943, 0.3172, 0.8247]], "relaxed_in": "r²SCAN+rVV10", "starting_structure": "a measured one from the Crystallography Open Database"}, "ground_state": {"method": "r²SCAN+rVV10", "program": "dft", "energy_above_hull_meV_per_atom": 344, "magnetic_order": "none"}, "notes_on_the_results": {"notes": ["Holes, whose edge lies at the zone-boundary point k = (0.5, 0, 0.5): 3.52 mₑ at 26° from a, 18.1 at 14° from [11−1] and 70 at 15° from [1−1−1], with a harmonic mean of 8.48. Their density-of-states mass, with all bands and valleys, is 8.30 mₑ. At the edge's own wavevector, the next band lies 0.27 eV lower. Among the states within 0.1 eV of the edge, that vertical distance falls to about 0.07 eV.", "The remaining notes are on the crystal's structure and ground state.", "Its volume ends 6% smaller than in the measured structure from which it began. The calculation leaves out thermal and zero-point expansion.", "In our tests on crystals of molecules, so narrow a gap in r²SCAN+rVV10 was typically 25 to 40% narrower than HSE06's, which may itself be too narrow."], "on_the_method": {"known_error": "We have no test on crystals of molecules or on bands as narrow as its electrons' and holes', whose masses depend strongly on the functional, and whose real carriers often hop as small polarons."}}, "run_times": {"this_property": ["r²SCAN+rVV10 single point with band energies, 6 runs (70 atoms, 18 k-points): from 18 s (bands at 1 k-point) to 82 s (bands at 320 k-points) on 16 vCPUs (Intel Xeon), summing to 5.6 min.", "BoltzTraP2, band interpolation and Boltzmann transport (70 atoms, 4 bands, 406 irreducible k-points): 4 s on 4 vCPUs (AMD EPYC).", "Together these used 90 vCPU-minutes."]}}